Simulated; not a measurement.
{"formula": "Bi2TeSe2", "space_group": "R3m", "property": "lattice thermal conductivity", "of": {"temperature_K": 300}, "method": {"name": "the phonons' Boltzmann equation with three-phonon, four-phonon and isotope scattering, and wave-like tunnelling between branches, on forces from r²SCAN+rVV10", "program": "The DFT code, phono3py 4.13 and FourPhonon 1.3, with our own scripts for the force constants", "known_error": "In our test of r²SCAN+rVV10 near 300 K on 14 crystals of layers or chains, and none of molecules, it was typically a factor of 1.4 from the measured value, and mostly too high."}, "notes": ["Te and Se are ordered here on sites with like surroundings, over which a real sample may mix them at random. The conductivity is the ordered model's. Scattering by disorder is left out, so the disordered alloy's may be several times lower, above all where it mixes unlike masses.", "The conductivity is a mean over directions, for the perfect lattice as it is at 0 K, whether or not that survives to this temperature.", "The force constants were fitted to the forces in 166 randomly displaced supercells, with Born charges found by perturbation theory with r²SCAN.", "Across weak bonds the value is the least sure: in three layered crystals, other random supercells moved it by 11 to 24%, and the ratio of the best direction to the worst by up to 37%.", "The strongest bonds set the cubic forces' share, which says little of a loosely held atom.", "The carriers' medians are weighted by the heat that each mode carries, and that of the free path needn't be the product of the other two. These medians follow whichever modes still carry the heat, so more scattering can raise them.", "The carriers' speed along a direction is only its part that way, and the figures that name no direction are of the mean.", "Branches are counted from the lowest at each wavevector.", "The phonons' mesh has 2,601 wavevectors, and a listed mode's share of the heat is that of all its equivalent wavevectors together. The modes nearest Γ also stand for the longer waves that the mesh misses, so their shares, and those of the lowest frequencies, depend on the mesh.", "Tunnelling between branches is in the conductivity, and is left out of the shares of the heat and of the medians.", "The grains' walls are taken to scatter every phonon. The values by axis within one grain have the bulk crystal's tunnelling.", "An element's sites are numbered in the order in which the structure lists them.", "Wavevectors q are in the reciprocal axes of the conventional cell.", "The vibrations are calculated without spin–orbit coupling, which can shift them with such heavy atoms.", "The remaining notes are on the crystal's structure and ground state.", "The ground state's two gaps alone don't show whether spin–orbit coupling has inverted the bands.", "Without spin–orbit coupling, the gap in r²SCAN+rVV10 of a compound of Pb, Bi or Po can be far wider than the real one, as it is in PbTe and Bi₂Te₃.", "With spin–orbit coupling a gap in r²SCAN+rVV10 is usually too narrow, unless the bands are inverted, so it needn't be nearer the real one than the gap without."], "caution": "The crystal's structure or ground state is in some doubt; see the notes after the results.", "values": {"conductivity_W_per_m_K": 1.7, "conductivity_by_axis_W_per_m_K": {"a": 2.1, "b": 2.1, "c": 0.66}, "isotopically_pure_conductivity_W_per_m_K": 1.7, "conductivity_in_100_nm_grains_W_per_m_K": 1.1, "conductivity_by_axis_within_one_100_nm_grain_W_per_m_K": {"a": 1.6, "b": 1.6, "c": 0.33}, "frequency_below_which_heat_is_carried_in_100_nm_grains_cm-1": {"50%": 32, "90%": 105}, "percent_of_heat_by_the_lowest_three_branches_in_100_nm_grains": 70, "lattice_thermal_diffusivity_mm2_per_s": 1.3, "isochoric_heat_capacity_MJ_per_m3_K": 1.31, "heat_carriers": {"median_free_path_nm": 37, "median_speed_km_per_s": 1.4, "median_lifetime_ps": 24, "percent_of_heat_capacity_that_carries_half_the_heat": 1.0}, "heat_carriers_along_the_best_direction": {"median_speed_km_per_s": 1.1, "median_lifetime_ps": 21, "percent_of_heat_capacity_that_carries_half_the_heat": 0.85}, "heat_carriers_along_the_worst_direction": {"median_speed_km_per_s": 0.92, "median_lifetime_ps": 89, "percent_of_heat_capacity_that_carries_half_the_heat": 0.06}, "frequency_below_which_heat_is_carried_cm-1": {"50%": 26, "90%": 85}, "percent_of_heat_by_frequency_cm-1": {"0 to 20": 42, "20 to 40": 32, "40 to 60": 11, "60 to 80": 5, "80 to 100": 2, "100 to 120": 5, "over 120": 3}, "percent_of_heat_by_branch": {"1": 27, "2": 24, "3": 29, "4": 3, "5": 5, "6": 3, "7 to 15": 10}, "modes_that_carry_the_most_heat": [{"branch": 3, "at": "q = (1/17, 0, 0)", "equivalent_wavevectors": 6, "frequency_cm-1": 17, "speed_km_per_s": 3.0, "lifetime_ps": 61, "percent_of_heat": 4.6}, {"branch": 3, "at": "q = (1/17, 0, 1/3)", "equivalent_wavevectors": 6, "frequency_cm-1": 17, "speed_km_per_s": 2.7, "lifetime_ps": 93, "percent_of_heat": 4.5}, {"branch": 3, "at": "q = (0, 0, 1/3)", "equivalent_wavevectors": 2, "frequency_cm-1": 8, "speed_km_per_s": 2.1, "lifetime_ps": 300, "percent_of_heat": 2.5}, {"branch": 2, "at": "q = (0, 1/17, 1/3)", "equivalent_wavevectors": 6, "frequency_cm-1": 9, "speed_km_per_s": 1.5, "lifetime_ps": 150, "percent_of_heat": 2.3}, {"branch": 2, "at": "q = (1/17, 0, 0)", "equivalent_wavevectors": 6, "frequency_cm-1": 10, "speed_km_per_s": 1.9, "lifetime_ps": 76, "percent_of_heat": 2.1}, {"branch": 3, "at": "q = (0, 1/17, 1/3)", "equivalent_wavevectors": 6, "frequency_cm-1": 19, "speed_km_per_s": 2.8, "lifetime_ps": 39, "percent_of_heat": 2.0}, {"branch": 1, "at": "q = (0, 1/17, 1/3)", "equivalent_wavevectors": 6, "frequency_cm-1": 9, "speed_km_per_s": 1.3, "lifetime_ps": 190, "percent_of_heat": 2.0}, {"branch": 1, "at": "q = (1/17, 0, 0)", "equivalent_wavevectors": 6, "frequency_cm-1": 8, "speed_km_per_s": 1.6, "lifetime_ps": 89, "percent_of_heat": 1.8}], "heat_capacity_weighted_anharmonic_linewidth_percent_of_frequency": 3.6, "cubic_forces_at_classical_thermal_displacements_percent_of_harmonic": 20, "four_phonon_percent_of_heat_carrying_phonons_scattering": 7, "tunnelling_percent_of_conductivity": 7}, "measured": ["Measured on Bi2TeSe2 (R-3m): thermal conductivity 1.45 W/(m K) (total, n-type).", "Measured on Bi2TeSe2 (R-3m): thermal conductivity 1.45 W/(m K) (n-type).", "Measured on Bi2TeSe2 (R-3m): thermal conductivity 1.45 W/(m K) (n-type, conductivity 8.3e4 S/m)."], "structure": {"cell": {"a": 4.223, "c": 30.063}, "sites": [["Bi", "3a", 0, 0, 0], ["Bi", "3a", 0, 0, 0.2074], ["Te", "3a", 0, 0, 0.3927], ["Se", "3a", 0, 0, 0.6028], ["Se", "3a", 0, 0, 0.8235]], "relaxed_in": "r²SCAN+rVV10", "starting_structure": "a calculated one from the Materials Project"}, "ground_state": {"method": "r²SCAN+rVV10", "program": "dft", "energy_above_hull_meV_per_atom": 1, "magnetic_order": "none"}, "notes_on_the_results": {"notes": ["The conductivity would be 7% higher without four-phonon scattering, and 2% lower in the relaxation-time approximation.", "Our own correction for the longest sound waves, which phono3py's mesh samples poorly, gives 10% of the conductivity.", "Tunnelling isn't calculated again for the mean values without four-phonon scattering, with one isotope of each element and in grains, but is held at 0.12 W/(m K).", "By the fitted force constants, the lowest optical mode at Γ is 38 cm⁻¹, moving the atoms mostly perpendicular to c, with 78% of its kinetic energy on Bi (46% on Bi2 and 33% on Bi1) and 14% on Te; and the lowest mode of the waves that double the cell, at q = (0, 0, 3/2), is 15 cm⁻¹, moving the atoms mostly perpendicular to c, with 67% of its kinetic energy on Bi (34% on Bi1 and 33% on Bi2), 17% on Se and 16% on Te. Under 40 cm⁻¹ the fit can be off by tens of cm⁻¹, and can hide a weak instability.", "A separate calculation of its harmonic spectrum, by frozen waves, found no imaginary mode at its own wavevectors.", "The remaining notes are on the crystal's structure and ground state.", "Learned potentials relaxed some other structures of this formula and put them higher, and DFT didn't calculate them, so one may still be lower."]}, "run_times": {"this_property": ["Drawing of randomly displaced supercells: 1 s on 4 vCPUs (Intel Xeon).", "r²SCAN+rVV10 single point, 94 runs: from 8 s (20 atoms, 16 k-points) to 18 s (30 atoms, 2×2×2 k-mesh) on 16 vCPUs (AMD EPYC), summing to 19 min.", "r²SCAN+rVV10 single point, 76 runs: from 16 s (20 atoms, 2×2×2 k-mesh) to 30 s (25 atoms, 8 k-points) on 4 vCPUs (AMD EPYC), summing to 30 min.", "r²SCAN DFPT permittivity and Born charges with their ground state (5 atoms, 338 k-points, further k-points of its own for the field's response): 55 s on 16 vCPUs (AMD EPYC).", "phono3py and FourPhonon, phonon Boltzmann transport with three-phonon scattering and randomly sampled four-phonon processes, after a fit of force constants to given forces (5 atoms, 2,601 three-phonon q-points): 3.5 min on 16 vCPUs (AMD EPYC).", "Together these used 8.4 vCPU-hours."]}}